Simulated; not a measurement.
{"material": "amorphous Al₅₂Si₄₈ oxide", "family": "amorphous high-κ oxides", "design": {"base": "Al", "second": "Si", "second_percent": 48, "third": null, "third_percent": 0, "fourth": null, "fourth_percent": 0, "nitrogen": 0}, "nominal_atomic_percent": {"Al": 18.98, "O": 63.5, "Si": 17.52}, "method": "The learned potential PET-MAD-S 1.6 cooled 6 melts of about 100 atoms (starting temperature 3800 to 4300 K) at 84 to 94 K/ps, with its pressure corrected to DFT's, to 45% of their starting temperature, and then to 300 K in a few ps. r²SCAN+rVV10 then relaxed each glass's atoms and volume at 0 K. Springs kept the hot anions from pairing. So fast a quench leaves more disorder than a real glass has, and the composition may really crystallise or unmix. VASP then calculated the cells in r²SCAN+rVV10 at one k-point, without spin. A cell counts as relaxed if no force is over 0.15 eV/Å. A learned potential proposes how the ions follow a strain or a field, and directions in which it slides are pinned. That can leave one cell's modulus a fifth too high. The moduli are Voigt's averages, an upper bound. Neighbours are counted within 1.32 times the cation's usual distance to its three nearest anions, and their means are over the cations. The mean bond length averages each kind of bond's median. The formation energy is from the elements' crystals and molecules, whose runs had their own cutoff and k-meshes, with no correction. The electrons' responses are plain r²SCAN's. The spectrum is of independent electrons on a finer mesh, with the empty bands raised by HSE06's shift. Tauc's line is fitted where α is 30,000 to 200,000 per cm, and no gap is given where it ends well below the cells' lowest transitions. The index is at 633 nm, from ε∞ in a finite field, with that spectrum's dispersion.", "check_against_measurements": {"summary": "Against measurements on dense films and bulk glasses of oxides and oxynitrides, this method's mean error, and its root-mean-square error in a change, were: density 1% low and 5% (45 cases); Young's modulus 18% low and 21% (29 cases); index 1% high and 3% (34 cases); dielectric constant κ 3% low and 37% (76 cases); Tauc gap 13% low and 23% (31 cases, and 1 with no value). Over amorphous materials of all sorts, they were 1% high and 2% for 50 bond lengths, and 1% high and 13% for 53 coordination numbers. No formation energy or thermal conductivity was compared.", "properties": {"density": {"bar": "met", "least_change_taken_as_resolved": "12%"}, "Young's modulus": {"bar": "missed, with an error in a change of 21% (23% among films), against a bar of 11% and 64% for predicting no change", "least_change_taken_as_resolved": "26%"}, "refractive index": {"bar": "missed, with an error in a change of 4.1% among films, against a bar of 3.5% and 19% for predicting no change", "least_change_taken_as_resolved": "7%"}, "dielectric constant κ": {"bar": "missed, with an error in a change of 37% (45% among films), against a bar of 15% and 90% for predicting no change", "least_change_taken_as_resolved": "57%"}, "Tauc gap": {"bar": "missed, with an error in a change of 23%, against a bar of 9% and 39% for predicting no change", "least_change_taken_as_resolved": "26%"}, "mean bond length": {"bar": "missed, with an error in a change of 2.7% among films, against a bar of 2% and 22% for predicting no change", "least_change_taken_as_resolved": "4%"}, "mean coordination number": {"bar": "missed, with an error in a change of 13% (15% among films), against a bar of 10% and 69% for predicting no change", "least_change_taken_as_resolved": "17%"}}}, "density_g_per_cm3": {"mean": 2.641, "standard_error": 0.053, "cells": 6}, "youngs_modulus_gpa": {"mean": 93.564, "standard_error": 4.544, "cells": 6}, "refractive_index": {"mean": 1.569, "standard_error": 0.016, "cells": 4}, "static_dielectric_constant": {"mean": 5.965, "standard_error": 0.252, "cells": 4}, "tauc_gap_ev": {"mean": 6.212, "standard_error": 0.056, "cells": 4}, "mean_coordination": {"mean": 4.183, "standard_error": 0.023, "cells": 6}, "mean_bond_length_angstrom": {"mean": 1.717, "standard_error": 0.002, "cells": 6}, "formation_energy_ev_per_atom": {"mean": -3.045, "standard_error": 0.002, "cells": 6}, "reuss_lower_bound_on_youngs_modulus_gpa": 82.576, "neighbours": {"Al": {"O": {"number": 4.333, "median_distance_angstrom": 1.799}}, "O": {"Al": {"number": 1.297, "median_distance_angstrom": 1.799}, "Si": {"number": 1.108, "median_distance_angstrom": 1.622}}, "Si": {"O": {"number": 4.019, "median_distance_angstrom": 1.622}}}, "spectrum": {"note": "Near and below the gap it includes the defect states that so fast a quench leaves.", "photon_energy_ev": [5.2, 5.7, 6.2, 6.7, 7.2, 7.7, 8.2, 8.7, 9.2], "epsilon_2": [0.0, 0.0, 0.017, 0.063, 0.159, 0.261, 0.416, 0.633, 0.805]}, "notes_on_the_results": {"remarks": ["HSE06's highest filled and lowest empty levels at Γ, which may be a defect's, lie 5.96, 5.87, 5.95, 5.86 eV apart in the cells. It puts the six levels on each side of the gap 1.16 eV further apart, on average, than r²SCAN does.", "Tauc's line is fitted to the cells' mean r²SCAN spectrum of independent electrons, raised by that much, where α is 30,000 to 200,000 cm⁻¹. α first reaches 10,000 cm⁻¹ at 6.65 eV and 100,000 cm⁻¹ at 8.25 eV.", "The cells' own indices are 1.597, 1.565, 1.591, 1.524, and those cells' mean density is 2.663 g/cm³."]}, "run_times": ["melt and quench on the learned potential PET-MAD-S 1.6 (with VASP's single points, to correct its pressure), 6 runs (96 to 104 atoms): 4,679 to 5,391 s each on 4 vCPUs (AMD EPYC).", "r²SCAN+rVV10 relaxation in VASP, 6 runs (96 to 104 atoms): 183 to 563 s each on 16 vCPUs (AMD EPYC).", "r²SCAN response to a field in VASP, 4 runs (96 to 104 atoms): 742 to 1,303 s each on 16 vCPUs (AMD EPYC).", "r²SCAN+rVV10 force constants in VASP, 4 runs (96 to 104 atoms): 412 to 605 s each on 16 vCPUs (AMD EPYC, Intel Xeon).", "r²SCAN+rVV10 elastic constants in VASP, 6 runs (96 to 104 atoms): 475 to 1,056 s each on 16 vCPUs (AMD EPYC, Intel Xeon).", "HSE06 levels in VASP, 4 runs (96 to 104 atoms): 97 to 135 s each on 16 vCPUs (AMD EPYC).", "r²SCAN optical spectrum in VASP, 4 runs (96 to 104 atoms): 302 to 648 s each on 16 vCPUs (AMD EPYC, Intel Xeon).", "r²SCAN response to a field in VASP (again, by damped steps, as the Born charges had missed their sum rule) (104 atoms): 1,266 s on 16 vCPUs (Intel Xeon)."]}